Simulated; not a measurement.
{"formula": "C9H9Br3", "space_group": "P-1", "property": "orbital make-up of the electronic states", "method": {"name": "r²SCAN+rVV10, with Löwdin's projections of the states", "program": "our DFT code", "known_error": "In our tests on 61 crystals, our DFT code and VASP agreed within 0.05 eV on a centre and 1 point on a share nine times in ten, but another choice of orbitals often changes a share by 10 to 60% of itself, and typically moves a centre by 0.1 eV, or by 0.3 for an early metal's d and 0.7 for a metal's p."}, "notes": ["Our DFT code projects the states on free atoms' orbitals, made orthogonal by Löwdin's method, and our own script averages over energy, so counts and shares are approximate.", "A shell's centre is the mean energy of the middle 80% of its filled states, over all its element's atoms, and its marks are the means around their 10% and 90% points. Its count includes its share of the bonds, so a formally empty shell has one too.", "Energies are from the valence-band top, and states are counted down to −12 eV, or −17 for C 2p and Br 4p. A shell may have gaps between its marks, so its centre is a mean and needn't be a level. Weight in a distant band can pull a mark far out, and the centre too.", "The shares of the highest filled and the lowest empty state are means over any states that are degenerate with them. Those within 0.3 eV can differ, since a flatter band nearby can outweigh that state.", "The rest of the states lies in shells that aren't named, such as most elements' outer s, or in no orbital, as between the atoms.", "These states are calculated without spin–orbit coupling, which would split Br 4p.", "The remaining notes are on the crystal's structure and ground state.", "In a crystal of molecules, the gap in r²SCAN+rVV10 was typically 35 to 45% narrower than by G₀W₀ in our tests."], "structure": {"cell": {"a": 7.471, "b": 8.992, "c": 9.052, "alpha": 120.19, "beta": 107.86, "gamma": 93.05}, "sites": [["C", "2i", 0.2177, 0.2109, 0.1246], ["C", "2i", 0.2343, 0.3308, 0.3199], ["C", "2i", 0.2413, 0.2733, 0.4384], ["C", "2i", 0.2437, 0.5121, 0.3957], ["C", "2i", 0.2529, 0.3821, 0.6205], ["C", "2i", 0.2605, 0.6327, 0.5768], ["C", "2i", 0.2549, 0.3073, 0.7357], ["C", "2i", 0.2631, 0.5604, 0.683], ["C", "2i", 0.2763, 0.8268, 0.6569], ["H", "2i", 0.0946, 0.2205, 0.0296], ["H", "2i", 0.1555, 0.8651, 0.6995], ["H", "2i", 0.1214, 0.2039, 0.6707], ["H", "2i", 0.1984, 0.073, 0.0833], ["H", "2i", 0.2683, 0.4088, 0.8743], ["H", "2i", 0.2777, 0.8622, 0.5589], ["H", "2i", 0.3471, 0.2502, 0.1075], ["H", "2i", 0.4095, 0.9061, 0.7813], ["H", "2i", 0.3757, 0.245, 0.7469], ["Br", "2i", 0.2313, 0.5935, 0.2353], ["Br", "2i", 0.2359, 0.0298, 0.3524], ["Br", "2i", 0.2833, 0.7223, 0.9309]], "relaxed_in": "r²SCAN+rVV10", "starting_structure": "a measured one from the Crystallography Open Database"}, "values": {"filled_shells": {"C 2p": {"electrons_per_atom": 3.1, "centre_eV": null, "lower_mark_eV": null, "upper_mark_eV": -1.5}, "H 1s": {"electrons_per_atom": 0.7, "centre_eV": -4.97, "lower_mark_eV": -10.3, "upper_mark_eV": -2.7}, "Br 4p": {"electrons_per_atom": 5.1, "centre_eV": -2.39, "lower_mark_eV": -5.7, "upper_mark_eV": -0.8}}, "shares_within_0.3_eV_of_the_valence_band_top_percent": {"C 2p": 62, "Br 4p": 32, "H 1s": 5, "the rest": 1}, "shares_within_0.3_eV_of_the_conduction_band_bottom_percent": {"Br 4p": 37, "C 2p": 27, "H 1s": 1, "the rest": 34}, "shares_of_the_highest_filled_state_percent": {"C 2p": 59, "Br 4p": 36, "H 1s": 4, "the rest": 1}, "shares_of_the_lowest_empty_state_percent": {"Br 4p": 35, "C 2p": 25, "H 1s": 3, "the rest": 37}}, "ground_state": {"method": "r²SCAN+rVV10", "program": "our DFT code", "energy_above_hull_meV_per_atom": 117, "magnetic_order": "none"}, "notes_on_the_results": {"notes": ["Part of C 2p lies far down, among the s bands, which pull its lower mark down to −11.9 eV, and can pull its centre too, which comes out at −5.28 eV, so neither is given as a value."]}, "run_times": {"this_property": ["Our DFT code, r²SCAN+rVV10 single point with density of states (42 atoms, 4×4×4 k-mesh, 448-point k-mesh for the density of states): 2.1 min on 16 vCPUs (AMD EPYC)."]}}